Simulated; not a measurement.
{"formula": "Lu2Ge2O7", "space_group": "P4_12_12", "property": "barrier to an ion's migration", "of": {"ion": "Lu", "charge": 3, "mechanism": "vacancy", "path": "the easiest"}, "method": {"name": "HSE06 in a supercell, on paths from nudged elastic bands in the learned potential PET-MAD", "program": "The DFT code, with UPET 0.3.1 and ASE 3.30 for the paths", "known_error": "In our tests on 21 barriers of charged defects in insulators, nearly all of them vacancies, HSE06 missed the measured one by 0.16 eV on average and was too low in 17, where r²SCAN missed by 0.13 eV; none of those had a charge of over 2, for which supercells err more."}, "notes": ["The barrier is the least energy, above the lowest form of one isolated vacancy, at which the hops that were found join into an endless path. The energy to make the vacancy, its binding to other defects, and zero-point motion are left out.", "The potential's own figures and the size corrections come from structures that the learned potential PET-MAD relaxed and DFT didn't. The potential was trained on r²SCAN, and has no notion of charge.", "Each energy has its own size correction, for the strain between the defect and its periodic copies, which the potential finds in a cell of 176 atoms.", "HSE06 samples the supercell's whole zone with one special k-point.", "The search follows a limited number of forms and hops, and can miss a lower path.", "Fixed settings of the search for hops, unless a run says otherwise: BFGS relaxes the defect's forms to 0.015 eV/Å or for 150 steps, whichever comes first. Each hop is first relaxed halfway along, in up to 5 of the roomiest ways past the atoms in between. Only hops that may bear on a barrier, and a few more, get a band, by one of those ways. Another way gets one only if its middle lies below that band's top, so a lower way can be missed. A band starts with 5 to 9 images between its ends, and has springs of 1 eV/Å² and the improved tangent. FIRE moves it to 0.3 eV/Å or for 25 steps, and then, with its top image climbing and looser limits for the others, to 0.04 eV/Å or for 80 steps. A band that passes a resting place is split there. A top image that hasn't settled is then moved on its own, by BFGS. A hop is given up if its ends relax to other places, if over 0.12 eV/Å is left on its top image, or if an atom jumps over 2.2 Å between images. In a larger cell BFGS relaxes each form and saddle to 0.01 eV/Å or for 110 steps, with a saddle kept from moving along its unstable mode, or along its band if none is found. It counts as lost there if its fastest atom's distance to one of its 4 nearest neighbours changes by over 0.3 Å. Any band still running 120 minutes into the search is stopped, and so is any relaxation at 180 minutes.", "Fixed settings of the denser bands in PET-MAD: up to 12 hops that still have no saddle, and may decide the easiest path or the barrier that was asked for, get such bands from two starts, and keep the lower. Those have 7 to 35 images between their ends, whatever number the run has set, and springs of 5 eV/Å². FIRE moves them whole for up to 250 steps, and only then do their top images climb, by BFGS. They are given up 220 minutes into the search, and in this potential the search's other two limits on time are 180 minutes longer than usual.", "Fixed settings of DFT's correction of a hop: it takes up to 10 quasi-Newton steps, which start from the potential's force constants and move no atom over 0.2 Å. They end once the next is predicted to change the energy by under 0.02 eV, or 0.06 after the last that is allowed, and that change is added. A saddle whose first forces reach 0.15 eV/Å (rms) is also tested by a step off it, if any step is left. HSE06 takes its own such steps after the semilocal functional's, from that one's geometry and force constants wherever it has settled the cell.", "The remaining notes are on the crystal's structure and ground state.", "A real form can lie above another if it is made at high pressure or temperature. DFT can also misrank two forms, as r²SCAN puts rutile above anatase, and hcp Co above bcc.", "The gap in r²SCAN is typically 20 to 30% too narrow, by our tests."], "caution": "Some of these results are doubtful; see the notes after them.", "structure": {"cell": {"a": 6.726, "c": 12.235}, "sites": [["Lu", "8b", 0.1271, 0.3559, 0.1143], ["Ge", "8b", 0.101, 0.1496, 0.6322], ["O", "4a", 0.8045, 0.8045, 0], ["O", "8b", 0.0362, 0.0783, 0.871], ["O", "8b", 0.0646, 0.6624, 0.1793], ["O", "8b", 0.1429, 0.3216, 0.2938]], "relaxed_in": "r²SCAN", "starting_structure": "a calculated one from the Materials Project"}, "values": {"barrier_eV": 2.57, "hops_calculated_in_DFT": [{"between": "two Lu sites", "length_Å": 3.56, "direction": "along ⟨101⟩", "saddle_above_the_lowest_form_eV": 2.57}, {"between": "two Lu sites", "length_Å": 3.76, "saddle_above_the_lowest_form_eV": 2.66}], "neighbours_of_the_moving_ion": {"at_the_limiting_saddle": "4 O at 1.98 to 2.24 Å", "nearest_other_atom_there": "O at 2.93 Å", "nearest_O_there_had_they_not_moved": "1.61 to 2.35 Å", "nearest_O_when_it_is_on_its_lattice_site": "7 at 2.18 to 2.51 Å"}, "size_correction_in_the_barrier_eV": 0.13, "by_the_learned_potential_alone": {"barrier_eV": 2.42, "energies_along_the_limiting_hop_without_size_correction_eV": [0.0, 0.35, 1.34, 2.09, 2.29, 1.99, 1.02, 0.34, 0.01], "limiting_hop_bows_by_Å": 1.0}}, "ground_state": {"method": "r²SCAN", "program": "dft", "energy_above_hull_meV_per_atom": 18, "magnetic_order": "none"}, "notes_on_the_results": {"notes": ["The supercell has 88 atoms and repeats every 9.5 Å, with the crystal's lattice held. The vacancy is made by removing Lu³⁺, against a uniform background charge, so no polaron goes with it. A real vacancy may take a lower charge than that. The lattice is r²SCAN's, and HSE06's own could give another barrier. The potential has no notion of charge, so its own energies may be those of another charge.", "The path that was followed crosses the crystal along c. With other hops, which only the potential followed here and puts no higher than the limiting one, a path crosses the crystal in all three directions.", "For comparison, r²SCAN by the DFT code puts the limiting saddle 2.60 eV above the same form of the vacancy, with the same correction for the cell's size, where HSE06 has 2.57.", "On the vacancy as r²SCAN had relaxed it, HSE06 found forces of 0.15 eV/Å (rms), and took 1 step, which moved atoms by up to 0.04 Å. On the saddle as r²SCAN had relaxed it, HSE06 found forces of 0.15 eV/Å (rms), and took 1 step, which moved atoms by up to 0.04 Å.", "Of 3 candidate hops, the potential has a finished band for each. With no correction for the cell's size, it has the limiting hop's top at 2.29 eV. The lowest hop that this calculation left to the potential is one of 3.54 Å along ⟨111⟩, with its top at 1.39 eV.", "HSE06's barrier was sought only for the easiest path. In the semilocal functional, the easiest path takes 2.60 eV, and joining hops into one network in all three directions takes 2.60 eV, by a calculation that rests partly on structures which only the potential relaxed.", "In the supercell the potential has 2.29 eV for the saddle that limits its own easiest path, and on the same structures, with no atom moved, a second potential, PET-OMat, has 2.33 eV.", "The remaining notes are on the crystal's structure and ground state.", "The crystal lies 18 meV per atom above another structure of this formula, one built by analogy with a form of Ho₂Ge₂O₇, in space group Fd-3m."]}, "run_times": {"this_property": ["HSE06 single point, 9 runs: from 15 s (44 atoms, 4 k-points) to 90 s (87 atoms, 1 k-point, charged cell) on 16 vCPUs (AMD EPYC), summing to 11 min.", "r²SCAN single point, 8 runs: from 11 s (44 atoms, 4 k-points) to 37 s (87 atoms, 1 k-point, charged cell) on 4 vCPUs (AMD EPYC), summing to 3.8 min.", "The learned potential PET-MAD, relaxations and nudged elastic bands for a vacancy's hops, then single points of the smaller cell in PET-OMat (87 atoms, at least 3 paths, minima and saddles relaxed again with 175 atoms): 5.1 min on 16 vCPUs (AMD EPYC).", "The learned potential PET-MAD, finite-difference Hessian to precondition DFT's steps, 3 runs (87 atoms): 60 s to 2.6 min each on 4 vCPUs, summing to 6.2 min.", "Together these used 4.9 vCPU-hours."]}}